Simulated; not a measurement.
{"formula": "C12H16N2O4Se", "space_group": "C2", "property": "Bader charges", "method": {"name": "r²SCAN+rVV10, with Bader's analysis of the density", "program": "our DFT code", "known_error": "In our tests on over 100 crystals, our DFT code's and VASP's mean charges of an element differed by 0.01 e in the median, and by about 0.3 e at most, in perchlorates, where our DFT code's match a calculation with all the electrons."}, "notes": ["Sites are numbered by element in the order of the structure's list, and are given only where an element's atoms differ by 0.05 e or more.", "A Bader charge is not an oxidation state: in a salt it's usually smaller, and in an alloy it also counts how the atoms share the space.", "Our own script averages the atoms' charges, and gives any maximum of the density on a bond between two like atoms of a non-metal or metalloid to those atoms.", "The remaining notes are on the crystal's structure and ground state.", "In a crystal of molecules, the gap in r²SCAN+rVV10 was typically 35 to 45% narrower than by G₀W₀ in our tests."], "structure": {"cell": {"a": 29.053, "b": 6.192, "c": 7.432, "beta": 94.33}, "sites": [["C", "4c", 0.0295, 0, 0.302], ["C", "4c", 0.0508, 0.1832, 0.2392], ["C", "4c", 0.0551, 0.5916, 0.8368], ["C", "4c", 0.056, 0.8328, 0.3803], ["C", "4c", 0.0751, 0.4091, 0.7658], ["C", "4c", 0.0828, 0.7624, 0.9014], ["C", "4c", 0.0987, 0.2007, 0.2548], ["C", "4c", 0.1038, 0.8482, 0.3964], ["C", "4c", 0.1228, 0.3957, 0.7615], ["C", "4c", 0.1247, 0.0327, 0.3336], ["C", "4c", 0.1305, 0.752, 0.8954], ["C", "4c", 0.1498, 0.5678, 0.8265], ["H", "4c", 0.0078, 0.9861, 0.7096], ["H", "4c", 0.018, 0.6026, 0.8407], ["H", "4c", 0.0304, 0.3129, 0.1759], ["H", "4c", 0.0396, 0.6893, 0.4296], ["H", "4c", 0.0538, 0.2767, 0.7128], ["H", "4c", 0.0674, 0.9044, 0.9576], ["H", "4c", 0.1158, 0.3425, 0.2053], ["H", "4c", 0.1251, 0.7189, 0.4562], ["H", "4c", 0.1393, 0.2537, 0.7099], ["H", "4c", 0.1525, 0.8844, 0.9425], ["H", "4c", 0.1875, 0.0476, 0.4876], ["H", "4c", 0.1869, 0.1811, 0.2861], ["H", "4c", 0.1902, 0.9155, 0.2879], ["H", "4c", 0.209, 0.5254, 0.6911], ["H", "4c", 0.2125, 0.4284, 0.9055], ["H", "4c", 0.2163, 0.6889, 0.8691], ["O", "4c", 0.2062, 0.0356, 0.7003], ["O", "4c", 0.213, 0.5268, 0.4665], ["O", "4c", 0.2194, 0.3327, 0.148], ["O", "4c", 0.2202, 0.7646, 0.1669], ["N", "4c", 0.1743, 0.0468, 0.3509], ["N", "4c", 0.1996, 0.5515, 0.8217], ["Se", "4c", 0.2369, 0.5419, 0.2743]], "relaxed_in": "r²SCAN+rVV10", "starting_structure": "a measured one from the Crystallography Open Database"}, "values": {"mean_charges_e": {"C": 0.02, "H": 0.24, "O": -1.15, "N": -1.22, "Se": 2.95}, "charges_of_unlike_sites_e": {"C1": -0.04, "C2": -0.04, "C3": -0.05, "C4": -0.03, "C5": -0.04, "C6": -0.03, "C7": -0.02, "C8": -0.02, "C9": -0.02, "C10": 0.29, "C11": 0.0, "C12": 0.27, "H1": 0.05, "H2": 0.04, "H3": 0.04, "H4": 0.05, "H5": 0.05, "H6": 0.06, "H7": 0.08, "H8": 0.09, "H9": 0.1, "H10": 0.1, "H11": 0.54, "H12": 0.52, "H13": 0.54, "H14": 0.54, "H15": 0.52, "H16": 0.51, "N1": -1.26, "N2": -1.19}, "mean_basin_volumes_Å3": {"C": 11.9, "H": 5.2, "O": 17.5, "N": 12.6, "Se": 8.5}}, "ground_state": {"method": "r²SCAN+rVV10", "program": "our DFT code", "energy_above_hull_meV_per_atom": 235, "magnetic_order": "none"}, "run_times": {"this_property": ["Our DFT code, r²SCAN+rVV10 single point with Bader charges (70 atoms, 64 k-points): 49 s on 16 vCPUs (Intel Xeon)."]}}